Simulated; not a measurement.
{"formula": "Ba3SbN", "space_group": "P6_3/mmc", "property": "point defect", "of": {"defect": "Cr on Ba's site"}, "method": {"name": "r²SCAN+rVV10 supercell at one k-point, searched from several starting structures in PBEsol, relaxed in VASP, given its energies by single points in our DFT code, corrected for its size, and set against HSE06's band edges", "program": "VASP 6.6.1 for the supercells' structures, with our DFT code for their energies, our DFT code for the band edges and the permittivity, and pydefect 0.10.1 for the correction", "known_error": "Twenty-nine levels of Ti to Cu, nearly all in tetrahedral semiconductors, were 0.2 eV from measured ones on average, but both in gaps of over 3.5 eV were 0.8 too high; formation energies were 0.5 eV off for Schottky and Frenkel pairs, nearly all in halides, and a like calculation of neutral oxygen vacancies was 0.8 eV off. All those tests but the oxygen vacancies' had VASP's energies for the supercells, and not our DFT code's. The cells weren't relaxed again in our DFT code, which would usually change the energies only slightly. A capture's relaxation and emission peak are more sensitive to that."}, "notes": ["Charges from +4 to 0 were calculated, in a supercell of 50 atoms whose images lie 10.0 Å apart. There, at one mean-value k-point, away from Γ, VASP relaxed 29 defect structures with PBEsol, and then, with r²SCAN+rVV10, the best at each charge that the defect held. A relaxation stops, often at its first step in the second functional, once it is predicted to gain under 4 meV more in the first or 8 meV in the second, and that gain is counted. One that runs out of steps may have up to 50 meV left. The size correction (after Kumagai and Oba) uses a static permittivity of 25 to 49 by axis.", "N₂ is taken as no richer than at 1000 K and 1 bar, and all else is at 0 K.", "Only the nearest neighbours are listed, so longer bonds may be left out.", "The remaining notes are on the crystal's structure and ground state.", "Without spin–orbit coupling, a narrow gap in r²SCAN+rVV10 of a compound of Sb, Te, Hg or Tl can be too wide as well as too narrow."], "caution": "The crystal's structure or ground state is in some doubt; see the notes after the results.", "values": {"host_band_gap_eV": 1.43, "stable_charges": [2, 1, 0], "further_charges_may_be_stable": true, "transition_levels": [{"charges": "+2/+1", "above_valence_band_eV": 0.5, "below_conduction_band_eV": 0.93}, {"charges": "+1/0", "above_valence_band_eV": 0.78, "below_conduction_band_eV": 0.65}], "formation_energy_with_fermi_level_at_valence_band_top_eV": {"+4": 1.56, "+3": 0.95, "+2": 0.7, "+1": 1.21, "0": 1.99}, "formation_energy_with_fermi_level_in_mid_gap_eV": 1.92, "growth_for_these_energies": {"favours_the_defect": "most", "chemical_potentials_from_elements_at_0_K_eV": {"Cr": -0.07, "Ba": 0.0}, "in_equilibrium_with": ["solid Ba₅Sb₃ from the Materials Project", "solid Ba₃CrN₃ from the Materials Project"]}, "unpaired_electrons": {"+2": 2, "+1": 3, "0": 4}, "capture_of_a_carrier": {"charge_before": 0, "captures": "hole", "zero_phonon_line_eV": 0.78, "relaxation_energy_eV": null, "mean_phonon_energy_meV": null, "huang_rhys_factor": null, "classical_barrier_to_nonradiative_capture_eV": null, "emission_peak_if_radiative_eV": null, "emission_width_at_300_K_eV": null}}, "structure": {"cell": {"a": 7.529, "c": 6.627}, "sites": [["Ba", "6h", 0.8396, 0.6792, 0.25], ["Sb", "2c", "1/3", "2/3", 0.25], ["N", "2a", 0, 0, 0]], "relaxed_in": "r²SCAN+rVV10", "starting_structure": "a calculated one from the Materials Project"}, "ground_state": {"method": "r²SCAN+rVV10", "program": "our DFT code", "energy_above_hull_meV_per_atom": 0, "magnetic_order": "none"}, "notes_on_the_results": {"notes": ["Aligned by the mean electrostatic potential, HSE06's valence-band top lies 0.28 eV below r²SCAN+rVV10's, and its conduction-band bottom 0.24 eV above r²SCAN+rVV10's, whose gap is 0.92 eV with the supercell's settings. These values leave out spin–orbit coupling, which narrows the ground state's gap by 0.09 eV. Unless it is said below, a deep level stays put while those edges move, so its depth changes by that edge's shift.", "The formation energies and levels are from single points in our DFT code with r²SCAN+rVV10, at the same k-point, on the structures that VASP relaxed: the perfect cell's and the defect's at charges of +4, +3, +2, +1 and 0. The elements' energies are our DFT code's too, as the chemical potentials are. The structures, the spins, the orbitals that decide which states count and the relaxation that follows a capture are VASP's. So are r²SCAN's own gap and band edges above.", "At a charge of +2, with two unpaired electrons and 82% of the atoms' spin on one Cr, it has 2 N at 1.71 Å, where Ba had 2 N at 2.67 Å, and lies 1.1 Å off the site. At a charge of +1, with three unpaired electrons and 85% of the atoms' spin on one Cr, it has 2 N at 1.80 Å, where Ba had 2 N at 2.67 Å, and lies 1.1 Å off the site. At a charge of 0, with four unpaired electrons and 86% of the atoms' spin on one Cr, it has 2 N at 1.86 Å, where Ba had 2 N at 2.67 Å, and lies 0.9 Å off the site.", "At a charge of 0 the defect can capture a hole from the valence-band top, which frees 0.78 eV. The energy that the atoms then give to phonons is uncertain, since before they move the captured carrier may lie partly in a band, so it isn't given, and nor is what follows from it. Any error in HSE06's gap passes into these energies. Transitions within Cr's own d or f shells weren't calculated.", "At a charge of +4 and +2 at least one starting structure didn't settle, or rearranged the whole cell, and is left out. Where Cr has a partly filled d or f shell, its levels are less sure, since r²SCAN misplaces such a shell. No run was made at a negative charge, since the search stops where PBEsol shows no level of the defect's own for more electrons, so such a state isn't ruled out.", "The remaining notes are on the crystal's structure and ground state.", "Learned potentials relaxed some other structures of this formula and put them higher, and DFT didn't calculate them, so one may still be lower."]}, "run_times": {"this_property": ["Our DFT code, r²SCAN single point, 2 runs (10 atoms): 8 s (36 k-points) and 11 s (150 k-points) on 4 vCPUs.", "Our DFT code, r²SCAN single point with band energies, 2 runs (10 atoms, 36 k-points): 10 s (bands at 3 k-points) and 16 s (bands at 40 k-points) on 4 vCPUs (AMD EPYC).", "Our DFT code, HSE06 single point with band energies (10 atoms, 4×4×4 k-mesh, bands at 2 k-points): 89 s on 16 vCPUs (AMD EPYC).", "Our DFT code, r²SCAN single point with band energies (10 atoms, 80 k-points, bands at 4 k-points): 9 s on 4 vCPUs (AMD EPYC).", "Our DFT code, r²SCAN DFPT Γ-point phonons, permittivity and Born charges with their ground state (10 atoms, 80 k-points, 252-point k-mesh for the density and further k-points of its own for the field's response): 62 s on 16 vCPUs (AMD EPYC).", "pydefect, finite-size charge corrections, 29 runs: 2 to 4 s each on 4 vCPUs, summing to 67 s.", "Our DFT code, r²SCAN+rVV10 single point, 6 runs (50 atoms, 1 k-point): from 17 s to 2.6 min (spin-polarised, charged cell) on 4 vCPUs (Intel Xeon), summing to 8.7 min.", "Our DFT code, r²SCAN+rVV10 single point with band energies (10 atoms, 80 k-points, bands at 4 k-points): 8 s on 4 vCPUs (Intel Xeon).", "Its runs, timed or not, include those on the perfect crystal, and any on an element, but not those behind its hull of competing phases."]}}